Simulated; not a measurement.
{"formula": "Rh2SbAs", "space_group": "Pmn2_1", "property": "electric field gradients and quadrupole couplings", "method": {"name": "r²SCAN", "program": "dft", "known_error": "In our tests on 74 crystals, 83 quadrupole couplings of various elements lay typically 10% from the measured ones, and within 25% four times in five, though small ones can be far off."}, "notes": ["The gradients are for atoms at rest. Vzz is the tensor's principal value of largest size. A coupling is the size of eQVzz/h, for the isotope's tabulated quadrupole moment Q (Stone, IAEA, INDC(NDS)-0833, 2021). A site's number counts its element's sites in the structure's order.", "Spin–orbit coupling is left out, which can move the gradients at and beside Sb. In our tests it moved some heavy elements' by next to nothing, and Bi's in Bi₂Se₃ by over half."], "caution": "Some of these results are doubtful; see the notes after them.", "structure": {"cell": {"a": 3.715, "b": 5.92, "c": 6.221}, "sites": [["Rh", "2a", 0, 0.2303, 0], ["Rh", "2a", 0, 0.7628, 0.109], ["Sb", "2a", 0, 0.5513, 0.7173], ["As", "2a", 0, 0.0534, 0.391]], "relaxed_in": "r²SCAN", "starting_structure": "a calculated one from the Open Quantum Materials Database"}, "values": {"sites": {"Rh1": {"Vzz_1e21_V_per_m2": -0.57, "asymmetry": 0.17}, "Rh2": {"Vzz_1e21_V_per_m2": -2.1, "asymmetry": 0.24}, "Sb": {"Vzz_1e21_V_per_m2": -14.5, "asymmetry": 0.63, "isotope": "121Sb", "quadrupole_coupling_size_MHz": 191, "highest_NQR_line_MHz": 53.7}, "As": {"Vzz_1e21_V_per_m2": 8.98, "asymmetry": 0.58, "Vzz_axis": "at 87° to its shortest bond (to Rh)", "isotope": "75As", "quadrupole_coupling_size_MHz": 67.5, "highest_NQR_line_MHz": 35.6}}}, "ground_state": {"method": "r²SCAN", "program": "dft", "energy_above_hull_meV_per_atom": 35, "magnetic_order": "none"}, "notes_on_the_results": {"notes": ["By Löwdin's projections, As's p orbital along the axis of Vzz holds 1.08 electrons, and the two across it 1.17 each on average. These counts move charge from anions to cations, so they compare only between sites with like neighbours, and to about 0.03 electron. In our tests an imbalance of under 0.2 electron followed the gradient poorly.", "At Rh1, Rh2 and Sb, a coarser mesh of k-points may change the gradient by up to a quarter, or by 0.04 × 10²¹ V/m² where it is small."]}, "run_times": {"this_property": ["r²SCAN single point with electric field gradients, 2 runs (8 atoms): 26 s (1,344 k-points) and 43 s (2,880 k-points) on 16 vCPUs (AMD EPYC).", "r²SCAN single point (8 atoms, 648 k-points): 58 s on 4 vCPUs (AMD EPYC).", "Together these used 22 vCPU-minutes."]}}